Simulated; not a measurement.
{"formula": "CaBiIrO6", "space_group": "P-31c", "property": "orbital make-up of the electronic states", "method": {"name": "r²SCAN, with Löwdin's projections of the states", "program": "our DFT code", "known_error": "In our tests on 61 crystals, our DFT code and VASP agreed within 0.05 eV on a centre and 1 point on a share nine times in ten, but another choice of orbitals often changes a share by 10 to 60% of itself, and typically moves a centre by 0.1 eV, or by 0.3 for an early metal's d and 0.7 for a metal's p."}, "notes": ["Our DFT code projects the states on free atoms' orbitals, made orthogonal by Löwdin's method, and our own script averages over energy, so counts and shares are approximate.", "A shell's centre is the mean energy of the middle 80% of its filled states, over all its element's atoms, and its marks are the means around their 10% and 90% points. Its count includes its share of the bonds, so a formally empty shell has one too.", "What a shell has below the lowest energy that is counted, as in the 2s bands of N, O and F, is left out, so its count can be short.", "Energies are from the Fermi level, and states are counted down to −12 eV, or −17 for Bi 6s. A shell may have gaps between its marks, so its centre is a mean and needn't be a level. Weight in a distant band can pull a mark far out, and the centre too.", "Densities of states are of both spins, and are converged to about 5%, except beside narrow peaks and in dips. Those at the Fermi level are averaged over about 0.1 eV, so beside a steep edge they take in its tail.", "The rest of the states lies in shells that aren't named, such as most elements' outer s, or in no orbital, as between the atoms. Most metals' empty p shells aren't projected on, so their neighbours' counts and shares take in part of that weight.", "The empty d shell of Ca is projected on for the shares, and not for the counts.", "The d shell of Ca is wide enough to take in part of the neighbours' states, so its weight at the Fermi level can be too high.", "These states are calculated without spin–orbit coupling, which would split Bi 6p and Ir 5d.", "The remaining notes are on the crystal's structure and ground state.", "Without a U, r²SCAN can turn an insulating oxide or halide with moments into a metal.", "The magnetic orders were compared without spin–orbit coupling, which is strong on Ir, and can change which is lowest.", "r²SCAN can give a metal moments that are too large, or that the real one lacks, and can choose the wrong order."], "caution": "The crystal's structure or ground state is in some doubt; see the notes after the results.", "structure": {"cell": {"a": 5.536, "c": 8.996}, "sites": [["Ca", "2c", "1/3", "2/3", 0.25], ["Bi", "2b", 0, 0, 0], ["Ir", "2d", "2/3", "1/3", 0.25], ["O", "12i", 0.0494, 0.3801, 0.6293]], "relaxed_in": "r²SCAN", "starting_structure": "a calculated one from the Alexandria database"}, "values": {"filled_shells": {"Bi 6s": {"electrons_per_atom": 1.6, "centre_eV": -8.66, "lower_mark_eV": -10.3, "upper_mark_eV": -1.2}, "Bi 6p": {"electrons_per_atom": 1.2, "centre_eV": -4.56, "lower_mark_eV": -6.9, "upper_mark_eV": -1.8}, "Ir 5d": {"electrons_per_atom": 6.0, "centre_eV": -5.27, "lower_mark_eV": -6.8, "upper_mark_eV": -0.6}, "O 2p": {"electrons_per_atom": 4.9, "centre_eV": -3.05, "lower_mark_eV": -6.3, "upper_mark_eV": -1.0}}, "states_at_the_fermi_level_per_eV_per_atom": 0.28, "mean_states_per_eV_per_atom_in_ranges_from_the_fermi_level": {"−1.5 to 0 eV": 0.54, "−0.3 to 0 eV": 0.51, "0 to 0.3 eV": 0.3, "0 to 1.5 eV": 0.3}, "shares_at_the_fermi_level_percent": {"O 2p": 61, "Ir 5d": 30, "Bi 6s": 4, "Bi 6p": 1, "Ca 3d": 1, "the rest": 3}, "states_at_the_fermi_level_per_eV_per_atom_of_its_element": {"Ca 3d": 0.025, "Bi 6s": 0.1, "Bi 6p": 0.033, "Ir 5d": 0.76, "O 2p": 0.26}}, "ground_state": {"method": "r²SCAN", "program": "our DFT code", "energy_above_hull_meV_per_atom": 101, "magnetic_order": "antiferromagnetic"}, "notes_on_the_results": {"notes": ["Within 1.5 eV of the Fermi level the density of states, per eV and atom and averaged over about 0.1 eV, is highest (0.80) at −1.10 eV. Within 1.5 eV of the Fermi level it is lowest (0.003) at the upper end of that range.", "The remaining notes are on the crystal's structure and ground state.", "In its magnetic order, a distortion shifts atoms by up to 0.01 Å, which is averaged out in the structure that is given."]}, "run_times": {"this_property": ["Our DFT code, r²SCAN single point with density of states, 2 runs (36 atoms, 112 k-points, 672-point k-mesh for the density of states, spin-polarised): 11 min each on 16 vCPUs (AMD EPYC).", "Of these, the runs added for the analysis of the shells (methods run: r²SCAN) used 2.9 vCPU-hours.", "Of these, the runs added for the analysis of the Fermi level (methods run: r²SCAN) used 2.9 vCPU-hours.", "A calculation may also rest on runs that weren't added for it."]}}